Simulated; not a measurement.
{"formula": "Sr2Bi2O5", "space_group": "Pnma", "property": "relaxed structure and ground state", "method": {"name": "vdW-DF-cx", "program": "VASP 6.6.1", "in_general": "The crystal is relaxed with density functional theory in VASP, a plane-wave PAW code, using vdW-DF-cx, a nonlocal van der Waals functional, with spin. DFT starts from a learned potential's guess (PET-MAD or PET-OMat) where that lies near the starting structure, and from the starting structure too where the guess goes far. A few collinear magnetic orders are tried wherever a moment survives, and the relaxation keeps the starting symmetry unless such an order lowers it. All this is at 0 K, for perfectly ordered crystals, without zero-point energy, spin–orbit coupling or a Hubbard U. VASP gives the energies, forces and stresses, and our own optimiser moves the atoms and the cell, with the stress corrected for the finite cutoff.", "caveats": ["Spin–orbit coupling, which is left out, may narrow this gap. In our tests on 266 insulators with bismuth, pooled over methods from PBE and r²SCAN to hybrids and G₀W₀, it took 0.45 eV off the gap in the median, and up to 1.7.", "It has also been described in Cmcm. This is the ordered structure in its subgroup Pnma."]}, "structure": {"cell": {"a": 14.205, "b": 6.179, "c": 7.63}, "sites": [["Sr", "4c", 0.0531, 0.25, 0.1232], ["Sr", "4c", 0.0652, 0.25, 0.6266], ["Bi", "4c", 0.3063, 0.25, 0.3658], ["Bi", "4c", 0.313, 0.25, 0.886], ["O", "4c", 0.2534, 0.25, 0.6276], ["O", "8d", 0.0876, 0.508, 0.3678], ["O", "8d", 0.0934, 0.5092, 0.8817]], "relaxed_in": "vdW-DF-cx", "starting_structure": "a calculated one from the Materials Project", "before_relaxation": {"space_group": "Pnma", "cell": {"a": 14.326, "b": 6.208, "c": 7.675}, "sites": [["Sr", "4c", 0.0527, 0.25, 0.123], ["Sr", "4c", 0.0654, 0.25, 0.6266], ["Bi", "4c", 0.3068, 0.25, 0.3675], ["Bi", "4c", 0.314, 0.25, 0.884], ["O", "4c", 0.2551, 0.25, 0.6278], ["O", "8d", 0.0874, 0.5091, 0.3671], ["O", "8d", 0.0938, 0.5101, 0.882]]}}, "values": {"volume_Å3_per_atom": 18.6, "density_g_per_cm3": 6.68, "formation_energy_eV_per_atom": -2.06, "band_gap_eV": 2.26, "least_direct_gap_eV": 2.29, "magnetic_order": "none"}, "notes_on_the_results": {"notes": ["Relaxed Sr₂Bi₂O₅: space group Pnma, 36 atoms in the primitive cell, 18.60 Å³ per atom, 6.68 g/cm³", "Neighbours: Sr1 has 6 O (2 at 2.50, 2 at 2.51 and 2 at 2.56 Å) [distorted SrO₆ trigonal prism]. Sr2 has 7 O at 2.55 to 2.67 Å. Bi1 and Bi2 have 3 O at 2.06 to 2.15 Å [BiO₃ trigonal pyramid]. O1 has 2 Bi at 2.13 and 2.15 Å (136° apart) and 1 Sr at 2.67 Å. O2 and O3 have 1 Bi at 2.06 Å and 3 Sr at 2.50 to 2.64 Å. The shortest Sr–Bi distance is 3.51 Å, Bi–Bi 3.53 Å and Sr–Sr 3.79 Å.", "Formation energy: −2.060 eV per atom, from fcc Sr (space group Fm-3m), rhombohedral Bi (space group R-3m) and O₂ molecules.", "Magnetism: no moments survive from a start with parallel spins.", "Band gap (vdW-DF-cx): 2.26 eV, indirect, from Γ to a point near k = (0, 0.27, 0). At their nearest, the two edges' k-points lie 0.28 Å⁻¹ apart. The least direct gap is 2.29 eV, at a point near k = (0, 0.21, 0). Spin–orbit coupling, which is left out, may narrow this gap. In our tests on 266 insulators with bismuth, pooled over methods from PBE and r²SCAN to hybrids and G₀W₀, it took 0.45 eV off the gap in the median, and up to 1.7. Here k is in the reciprocal axes of the conventional cell."]}, "run_times": {"this_calculation": ["The learned potential PET-MAD, first guess at the structure, which DFT may not use (36 atoms): 17 s on 4 vCPUs (Intel Xeon).", "VASP, vdW-DF-cx single point, 2 runs (36 atoms): 4.6 min (8 k-points, spin-polarised, light settings) and 8.8 min (36 k-points) on 32 vCPUs.", "The learned potential PET-OMat, finite-difference Hessian to precondition DFT's relaxation (36 atoms): 9 s on 4 vCPUs (Intel Xeon).", "VASP, vdW-DF-cx relaxation (36 atoms, 8 k-points, 5 steps): 17 min on 32 vCPUs (AMD EPYC).", "VASP, vdW-DF-cx single point with band energies (36 atoms, 18 k-points, bands at 62 k-points): 23 min on 32 vCPUs (AMD EPYC).", "Together these used 28 vCPU-hours."]}}